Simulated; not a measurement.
{"formula": "EuMoO4F", "space_group": "P2_1/c", "property": "band gap and magnetic moments under pressure", "method": {"name": "r²SCAN, from cells of slightly less and more volume with the shape and atoms relaxed, at 0 K", "program": "dft", "known_error": "In our tests of r²SCAN on nine mostly stiff crystals without moments, the gap's dE/d ln V was on average 1.0 eV from the measured one and its dE/dP 7 meV per GPa, though a soft crystal's error per GPa can be many times that, and those tests say nothing of a magnet's slopes."}, "notes": ["The remaining notes are on the crystal's structure and ground state.", "r²SCAN puts Eu's filled 4f levels too high, which narrows the gap of a compound of divalent Eu or closes it, and its volume can be 5% too small. It also binds trivalent Eu too weakly, by about 0.6 eV for each Eu atom beyond its usual error, in our test against measurement.", "Beside the open 4f shell of trivalent Ce, Eu or Yb, the gap in r²SCAN usually opens at the 4f levels, and was 4 to 8 times too narrow in our tests on five oxides.", "r²SCAN can choose the wrong magnetic order, or give one to a crystal that really has none."], "caution": "The crystal's structure or ground state is in some doubt; see the notes after the results.", "values": {"gap_slope_with_pressure_meV_per_GPa": 17.3, "gap_slope_with_log_volume_eV": -1.37, "least_direct_gap_slope_with_log_volume_eV": -1.37, "log_moment_slope_with_log_volume": 0.08, "hydrostatic_bulk_modulus_GPa": 79.1}, "structure": {"cell": {"a": 5.287, "b": 12.452, "c": 6.737, "beta": 112.89}, "sites": [["Eu", "4e", 0.1373, 0.0541, 0.2982], ["Mo", "4e", 0.424, 0.1423, 0.8699], ["O", "4e", 0.2039, 0.0636, 0.9638], ["O", "4e", 0.2673, 0.6558, 0.411], ["O", "4e", 0.3047, 0.2275, 0.2896], ["O", "4e", 0.4969, 0.071, 0.6648], ["F", "4e", 0.0387, 0.5985, 0.9554]], "relaxed_in": "r²SCAN", "starting_structure": "a calculated one from the Materials Project"}, "ground_state": {"method": "r²SCAN", "program": "dft", "energy_above_hull_meV_per_atom": 0, "band_gap_eV": 0.78, "magnetic_order": "ferromagnetic", "kind_of_order_is_decided_in_this_method": false}, "notes_on_the_results": {"notes": ["With 2% less and more volume (steps of 0.02 in ln V), and the shape and atoms relaxed, in the same magnetic order, the pressure changes by +1.64 and −1.52 GPa, which is a bulk modulus of 79.1 GPa. Each 1% of volume changes a by 0.32%, b by 0.34% and c by 0.29%, and the angles too.", "The r²SCAN gap changes by +25 meV when squeezed and by −30 meV when stretched, so dE/d ln V is −1.37 eV and dE/dP is 17.3 meV per GPa.", "The gap stays direct, so the least direct gap has nearly the same slope.", "The integral of the spin density's size, which is 0.89 μB per atom, changes by −0.15% when squeezed and by +0.18% when stretched, so d ln m/d ln V is 0.08. The net moment doesn't change.", "The remaining notes are on the crystal's structure and ground state.", "Its Eu has a moment of about 6 μB, which marks it as trivalent, or nearly so. The real trivalent ion has no moment in its ground state, since its orbital moment, which is left out here, cancels its spin. r²SCAN also puts its one empty majority-spin 4f level at or just above the Fermi level, which closes any real gap or makes it far too narrow.", "The magnetic order is undecided, since the lowest states are too close to rank with confidence.", "The gap depends on the order: in r²SCAN and on the same k-points, another state, with opposed spins and no net moment, has a gap that is 0.09 eV wider."]}, "run_times": {"this_property": ["r²SCAN relaxation in a fixed cell, 7 runs (28 atoms, 96 k-points, spin-polarised): from 69 s (3 steps) to 3.1 min (6 steps) on 16 vCPUs (AMD EPYC), summing to 13 min.", "r²SCAN single point with band energies, 3 runs (28 atoms, 96 k-points, spin-polarised): from 38 s to 41 s (both of those: bands at 36 k-points) on 16 vCPUs (AMD EPYC), summing to 2.0 min.", "Together these used 4.0 vCPU-hours."]}}